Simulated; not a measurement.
{"formula": "BiCrO4", "space_group": "Cmmm", "property": "electric field gradients and quadrupole couplings", "method": {"name": "r²SCAN+U (U = 1 eV on Cr)", "program": "dft", "known_error": "In our tests on 74 crystals, none a known magnet or with a U, 83 quadrupole couplings lay typically 10% from the measured ones, but small ones can be far off, and in four salts with nearly degenerate d orbitals Fe's Mössbauer splittings were mostly 1.6 to 3 times too large."}, "notes": ["The gradients are for atoms at rest. Vzz is the tensor's principal value of largest size. A coupling is the size of eQVzz/h, for the isotope's tabulated quadrupole moment Q (Stone, IAEA, INDC(NDS)-0833, 2021, and for Bi arXiv:2503.19488). A site's number counts its element's sites in the structure's order. The gradients are calculated with harder PAW data than usual, which can change the gradients at elements other than Bi by about a tenth.", "Spin–orbit coupling is left out, which can move the gradients at and beside Bi. In our tests it moved some heavy elements' by next to nothing, and Bi's in Bi₂Se₃ by over half.", "The gradients are those of the magnetic state, whose order, uneven filling of the orbitals or slight distortion can give a site a gradient or an asymmetry that the structure's symmetry forbids. Where it makes a site's atoms differ, the largest is given. An NQR line leaves out the hyperfine field of that order, which would split it.", "The remaining notes are on the crystal's structure and ground state.", "In our tests on oxides, the gap in r²SCAN with a U missed measured ones by 0.5 eV on average, and was about as often too wide as too narrow.", "r²SCAN+U can choose the wrong magnetic order, or give one to a crystal that really has none."], "caution": "Some of these results are doubtful; see the notes after them.", "values": {"sites": {"Bi": {"Vzz_1e21_V_per_m2": 20.2, "asymmetry": 0.93, "Vzz_axis": "along b", "isotope": "209Bi", "quadrupole_coupling_size_MHz": 206, "highest_NQR_line_MHz": 31.8}, "Cr": {"Vzz_1e21_V_per_m2": 2.98, "asymmetry": 0.46, "isotope": "53Cr", "quadrupole_coupling_size_MHz": 10.8, "highest_NQR_line_MHz": 5.59}, "O1": {"Vzz_1e21_V_per_m2": -11.5, "asymmetry": 0.96, "isotope": "17O", "quadrupole_coupling_size_MHz": 7.09, "highest_NQR_line_MHz": 1.89}, "O2": {"Vzz_1e21_V_per_m2": -12.4, "asymmetry": 0.31, "isotope": "17O", "quadrupole_coupling_size_MHz": 7.68, "highest_NQR_line_MHz": 2.26}}}, "structure": {"cell": {"a": 6.545, "b": 6.675, "c": 3.232}, "sites": [["Bi", "2a", 0, 0, 0], ["Cr", "2c", 0.5, 0, 0.5], ["O", "4g", 0.3169, 0, 0], ["O", "4j", 0, 0.2044, 0.5]], "relaxed_in": "r²SCAN+U (U = 1 eV on Cr)", "starting_structure": "a calculated one from the Open Quantum Materials Database"}, "ground_state": {"method": "r²SCAN+U", "program": "dft", "energy_above_hull_meV_per_atom": 145, "magnetic_order": "antiferromagnetic"}, "notes_on_the_results": {"notes": ["By Löwdin's projections, Bi's p orbital along the axis of Vzz holds 0.54 electrons, and the two across it 0.56 each on average. These counts move charge from anions to cations, so they compare only between sites with like neighbours, and to about 0.03 electron. In our tests an imbalance of under 0.2 electron followed the gradient poorly.", "Where the asymmetry is near 1, Vzz's sign and axis say little.", "The remaining notes are on the crystal's structure and ground state.", "Another structure of this formula, one built by analogy with a form of BiVO₄, in space group I4_1/a, lies 83 meV per atom below the crystal.", "In its magnetic order, a distortion shifts atoms by up to 0.01 Å, which is averaged out in the structure that is given.", "The electrons with a U may settle in several states, and this is the lowest that a search found in this cell."]}, "run_times": {"this_property": ["r²SCAN+U single point with electric field gradients (12 atoms, 648 k-points, spin-polarised, 800 eV cutoff): 66 s on 16 vCPUs (Intel Xeon).", "r²SCAN+U single point (12 atoms, 648 k-points, spin-polarised): 45 s on 16 vCPUs (Intel Xeon).", "Together these used 30 vCPU-minutes."]}}